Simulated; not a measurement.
{"formula": "LiC5H3O4N2·H2O", "space_group": "P1", "property": "band gap under pressure", "method": {"name": "r²SCAN+rVV10, from cells of slightly less and more volume with the shape and atoms relaxed, at 0 K", "program": "dft", "known_error": "In our tests of r²SCAN on nine mostly stiff crystals without moments, the gap's dE/d ln V was on average 1.0 eV from the measured one and its dE/dP 7 meV per GPa, though a soft crystal's error per GPa can be many times that."}, "notes": ["Its molecules, chains or layers are only weakly bound to one another, so the modulus, and any slope per GPa, is rough.", "The remaining notes are on the crystal's structure and ground state.", "The gap in r²SCAN+rVV10 is typically 20 to 30% too narrow, by our tests."], "caution": "Some of these results are doubtful; see the notes after them.", "values": {"gap_slope_with_pressure_meV_per_GPa": -64.3, "gap_slope_with_log_volume_eV": 1.28, "least_direct_gap_slope_with_log_volume_eV": null, "hydrostatic_bulk_modulus_GPa": 19.9}, "structure": {"cell": {"a": 4.912, "b": 5.221, "c": 6.661, "alpha": 88.79, "beta": 78.18, "gamma": 78.93}, "sites": [["Li", "1a", 0.0007, 0.0003, 0.0029], ["C", "1a", 0.3885, 0.2966, 0.741], ["C", "1a", 0.6463, 0.2141, 0.387], ["C", "1a", 0.7614, 0.5241, 0.6031], ["C", "1a", 0.8115, 0.4026, 0.4173], ["C", "1a", 0.9214, 0.7272, 0.6542], ["O", "1a", 0.1267, 0.7713, 0.5199], ["O", "1a", 0.1964, 0.2592, 0.8818], ["O", "1a", 0.3054, 0.7877, 0.1178], ["O", "1a", 0.6753, 0.0913, 0.2235], ["O", "1a", 0.8339, 0.8317, 0.8277], ["N", "1a", 0.4446, 0.1701, 0.5542], ["N", "1a", 0.5569, 0.4699, 0.7596], ["H", "1a", 0.232, 0.7457, 0.2608], ["H", "1a", 0.3216, 0.0331, 0.5415], ["H", "1a", 0.4466, 0.8915, 0.1306], ["H", "1a", 0.5104, 0.5739, 0.8962], ["H", "1a", 0.9727, 0.4434, 0.2906]], "relaxed_in": "r²SCAN+rVV10", "starting_structure": "a measured one from the Crystallography Open Database"}, "ground_state": {"method": "r²SCAN+rVV10", "program": "dft", "energy_above_hull_meV_per_atom": 84, "band_gap_eV": 3.24, "magnetic_order": "none"}, "notes_on_the_results": {"notes": ["With 2% less and more volume (steps of 0.02 in ln V), and the shape and atoms relaxed, the pressure changes by +0.43 and −0.37 GPa, which is a bulk modulus of 19.9 GPa. Each 1% of volume changes a by 0.27%, b by 0.42% and c by 0.24%, and the angles too.", "The r²SCAN+rVV10 gap changes by −27 meV when squeezed and by +25 meV when stretched, so dE/d ln V is 1.28 eV and dE/dP is −64.3 meV per GPa.", "The least direct gap changes by −30 meV when squeezed and by +21 meV when stretched. Those make no single slope. The squeezed side alone gives a dE/d ln V of 1.49 eV and the stretched side 1.06, and neither counts as a result."]}, "run_times": {"this_property": ["r²SCAN+rVV10 relaxation in a fixed cell, 11 runs (18 atoms, 252 k-points): from 15 s (1 step) to 48 s (6 steps) on 16 vCPUs (AMD EPYC), summing to 5.7 min.", "r²SCAN+rVV10 single point with band energies, 3 runs (18 atoms, 60 k-points, bands at 108 k-points): 9 s each on 16 vCPUs (AMD EPYC), summing to 27 s.", "Together these used 98 vCPU-minutes."]}}